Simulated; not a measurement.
{"formula": "LiAlP2S6", "space_group": "C2/c", "property": "Seebeck coefficient against doping and temperature", "of": {"carriers": "holes"}, "method": {"name": "Boltzmann equation at a constant relaxation time, on r²SCAN's bands with spin–orbit coupling and without rVV10", "program": "The DFT code and BoltzTraP2 26.3.1", "known_error": "In our only tests with gaps over 1 eV in r²SCAN, on three oxides and TiCoSb, whose gaps reach 2.2 eV, it fell short of all 14 measured coefficients, typically by a third. Our checks add no k-points between the lines that a note describes, so a value can occasionally be off by several times what they show, above all where many bands cross near an edge, as in a supercell."}, "notes": ["Each mass is that of one parabolic band with as many holes and the same conductivity or Seebeck coefficient.", "The values without an axis are for grains of all orientations side by side. In so low a symmetry the axes are the conductivity's principal ones, which are found anew at each doping and temperature.", "While one sign of carrier conducts, the coefficient depends on how the relaxation time changes with energy, and not on its length. The second set of values has scattering in proportion to the density of states, which in doped crystals missed measurements by more, nearly always falling short, and sometimes had the wrong sign.", "Doping only moves the Fermi level in the static crystal's bands, which is crude at 10²¹ per cm³. Phonon drag and polarons are left out, and whether the crystal can be so doped or so heated isn't calculated.", "The remaining notes are on the crystal's structure and ground state.", "A real form can lie above another if it is made at high pressure or temperature. DFT can also misrank two forms, as r²SCAN puts rutile above anatase, and hcp Co above bcc.", "The gap in r²SCAN+rVV10 is typically 20 to 30% too narrow, by our tests."], "caution": "Some of these results are doubtful; see the notes after them.", "values": {"net_doping_per_cm3": [1e+18, 1e+19, 1e+20, 1e+21], "seebeck_coefficient_microvolt_per_K": {"300 K": [652, 454, 260, 87], "600 K": [731, 533, 336, 148], "900 K": [776, 577, 380, 187]}, "seebeck_coefficient_with_scattering_by_density_of_states_microvolt_per_K": {"300 K": [603, 405, 214, 59], "600 K": [688, 490, 293, 109], "900 K": [734, 536, 338, 146]}, "seebeck_coefficient_by_axis_microvolt_per_K": {"best conducting": {"300 K": [668, 470, 275, 99], "600 K": [740, 542, 344, 150], "900 K": [774, 576, 378, 180]}, "second": {"300 K": [642, 444, 248, 61], "600 K": [713, 515, 318, 133], "900 K": [767, 569, 372, 184]}, "third": {"300 K": [606, 408, 213, 62], "600 K": [717, 519, 325, 168], "900 K": [806, 607, 412, 236]}}, "conductivity_over_relaxation_time_1e18_per_ohm_m_s": {"300 K": [0.012, 0.12, 1.2, 9.9], "600 K": [0.0098, 0.097, 0.96, 8.4], "900 K": [0.008, 0.08, 0.79, 7.1]}, "conductivity_over_relaxation_time_by_axis_1e18_per_ohm_m_s": {"best conducting": {"300 K": [0.021, 0.21, 2.1, 20], "600 K": [0.019, 0.19, 1.9, 17], "900 K": [0.016, 0.16, 1.6, 14]}, "second": {"300 K": [0.011, 0.11, 1.0, 7.1], "600 K": [0.0076, 0.075, 0.73, 5.8], "900 K": [0.0058, 0.058, 0.57, 4.9]}, "third": {"300 K": [0.0047, 0.047, 0.43, 2.2], "600 K": [0.0028, 0.028, 0.27, 2.1], "900 K": [0.0024, 0.024, 0.23, 2.2]}}, "fermi_level_below_the_valence_band_top_eV": {"300 K": [-0.13, -0.07, -0.01, 0.09], "600 K": [-0.33, -0.21, -0.08, 0.06], "900 K": [-0.54, -0.36, -0.18, 0.02]}, "conductivity_mass_in_electron_masses": {"300 K": [2.3, 2.3, 2.3, 2.9], "600 K": [2.9, 2.9, 2.9, 3.3], "900 K": [3.5, 3.5, 3.6, 4.0]}, "seebeck_mass_in_electron_masses": {"300 K": [3.4, 3.4, 3.4, 3.1], "600 K": [3.2, 3.2, 3.1, 3.0], "900 K": [3.0, 3.0, 3.0, 2.9]}, "highest_power_factor_over_relaxation_time_1e10_W_per_m_K2_s": {"300 K": 10, "600 K": 19, "900 K": 25}, "doping_at_that_power_factor_per_cm3": {"300 K": 3e+20, "600 K": 7e+20, "900 K": 1e+21}, "seebeck_coefficient_at_that_power_factor_microvolt_per_K": {"300 K": 165, "600 K": 174, "900 K": 187}, "gap_of_these_bands_eV": 3.06}, "structure": {"cell": {"a": 6.762, "b": 10.319, "c": 11.771, "beta": 94.5}, "sites": [["Li", "4e", 0, 0.1514, 0.25], ["Al", "4e", 0, 0.5162, 0.25], ["P", "8f", 0.1501, 0.1625, 0.7194], ["S", "8f", 0.1509, 0.3304, 0.6283], ["S", "8f", 0.1562, 0.3456, 0.14], ["S", "8f", 0.1946, 0.0036, 0.624]], "relaxed_in": "r²SCAN+rVV10", "starting_structure": "a calculated one from the Materials Project"}, "ground_state": {"method": "r²SCAN+rVV10", "program": "dft", "energy_above_hull_meV_per_atom": 7, "magnetic_order": "none"}, "notes_on_the_results": {"notes": ["The bands have a gap of 3.06 eV, against a gap of 3.06 eV without spin–orbit coupling.", "Within 0.3 eV of their top, the valence bands have maxima at the zone-boundary point k = (0.5, 0.5, 0) (2 valleys), at a point near k = (0.44, 0, 0.31) (2 valleys, 0.13 eV lower), at the zone-boundary point k = (0, 0, 0.5) (one valley, 0.24 eV lower) and at a point near k = (0, 0.25, 0) (2 valleys, 0.24 eV lower). Here k is in the reciprocal axes of the conventional cell. Valleys with a barrier of under 15 meV between them count as one. Where two bands cross, the interpolation can make the crossing look like a valley.", "The sums count the calculated bands' states within 1.2 eV of the band edges, with BoltzTraP2's limit on the Fermi function's argument (fd._FD_XMAX) set to 60. For the second set, our script finds the mean squared velocity at each energy in bins of 0.005 meV, on up to eight randomly shifted k-meshes.", "BoltzTraP2 interpolated the bands from 603 k-points that symmetry leaves distinct, and misses further points near the edges by about 1 meV. The crystal's lattice planes lie up to 11.7 Å apart, so each k-point near a band edge was put on a line of 12 across the zone, at right angles to those planes. As a check, the sums were repeated with lines of half as many, and with a Fourier series that is smoother from one line to the next, each time with other random shifts. That changes the given tables of Seebeck coefficients and conductivities by 4% or less, with a coefficient's size taken as at least 86 μV/K and at most 500.", "The highest power factor is sought among the dopings of 10¹⁷ to 10²¹ per cm³ that give the coefficient the carriers' own sign, and leave the Fermi level within 0.5 eV of the gap. At 900 K it is still rising at one of those limits.", "The remaining notes are on the crystal's structure and ground state.", "The crystal lies 7 meV per atom above another structure of this formula, one from our own calculations in space group C2."]}, "run_times": {"this_property": ["r²SCAN single point (20 atoms, 24 k-points): 6 s on 4 vCPUs (AMD EPYC).", "r²SCAN single point (20 atoms, 108 k-points): 8 s on 16 vCPUs (AMD EPYC).", "r²SCAN single point with band energies, 3 runs (20 atoms, 24 k-points): from 7 s (bands at 51 k-points) to 13 s (bands at 82 k-points) on 16 vCPUs (AMD EPYC), summing to 27 s.", "r²SCAN+SOC single point with band energies, 3 runs (20 atoms, 24 k-points): from 20 s (bands at 34 k-points) to 75 s (bands at 166 k-points) on 16 vCPUs (AMD EPYC), summing to 2.7 min.", "r²SCAN+SOC single point with band energies (20 atoms, 24 k-points, bands at 235 k-points): 5.0 min on 16 vCPUs (Intel Xeon).", "BoltzTraP2, band interpolation and Boltzmann transport, 3 runs (20 atoms, 18 bands): from 16 s (603 irreducible k-points) to 20 s (426 irreducible k-points) on 4 vCPUs, summing to 56 s.", "BoltzTraP2, band interpolation and search for valleys (20 atoms, 18 bands, 374 irreducible k-points): 2 s on 4 vCPUs (Intel Xeon).", "Together these used 2.3 vCPU-hours."]}}